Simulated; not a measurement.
{"formula": "Sr3Pt4Al4", "space_group": "I-43m", "property": "Bader charges", "method": {"name": "r²SCAN, with Bader's analysis of the density", "program": "our DFT code", "known_error": "In our tests on over 100 crystals, our DFT code's and VASP's mean charges of an element differed by 0.01 e in the median, and by about 0.3 e at most, in perchlorates, where our DFT code's match a calculation with all the electrons."}, "notes": ["A Bader charge is not an oxidation state: in a salt it's usually smaller, and in an alloy it also counts how the atoms share the space.", "Our own script averages the atoms' charges, and gives any maximum of the density on a bond between two like atoms of a non-metal or metalloid to those atoms.", "Electrons between the atoms, as in an electride, count as an atom's unless the density has a maximum there.", "The values leave out spin–orbit coupling."], "structure": {"cell": {"a": 7.854}, "sites": [["Sr", "6b", 0, 0.5, 0.5], ["Pt", "8c", 0.1884, 0.1884, 0.1884], ["Al", "8c", 0.3724, 0.3724, 0.3724]], "relaxed_in": "r²SCAN", "starting_structure": "a calculated one from the Alexandria database"}, "values": {"mean_charges_e": {"Sr": 1.4, "Pt": -2.81, "Al": 1.76}, "mean_basin_volumes_Å3": {"Sr": 19.5, "Pt": 38.0, "Al": 7.9}}, "ground_state": {"method": "r²SCAN", "program": "our DFT code", "energy_above_hull_meV_per_atom": 21, "magnetic_order": "none"}, "run_times": {"this_property": ["Our DFT code, r²SCAN single point with Bader charges (11 atoms, 8×8×8 k-mesh): 33 s on 4 vCPUs (AMD EPYC)."]}}